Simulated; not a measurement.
{"material": "an amorphous solid of 12.1% Na₂O, 13.5% K₂O, 15.9% BaO, 4.3% Al₂O₃, 54.2% P₂O₅ by moles", "nominal_atomic_percent": {"Al": 1.69, "Ba": 3.13, "K": 5.31, "Na": 4.75, "O": 63.86, "P": 21.27}, "how_its_cells_were_made": "The learned potential PET-MAD-S 1.6 cooled 6 melts of about 101 atoms (starting temperature 2800 to 3200 K) at 61 to 71 K/ps, with its pressure corrected to DFT's, to 45% of their starting temperature, and then to 300 K in a few ps. VASP, in r²SCAN+rVV10 without spin, then relaxed each glass's atoms and volume at 0 K. Springs kept the hot anions from pairing. So fast a quench leaves more disorder than a real glass has, and the composition may really crystallise or unmix.", "cells": 6, "density": {"method": "The volume that VASP's r²SCAN+rVV10 gave after the learned potential's quench.", "known_error": "It was 4% from the measured density (root mean square) in 45 oxide glasses and dense films.", "g_per_cm3": 2.85}, "thermal_conductivity": {"method": "Calculated by the harmonic theory of Allen and Feldman, in r²SCAN+rVV10 without spin, by our plane-wave PAW DFT code. That relaxed each cell's atoms again at its volume, to 0.003 eV/Å, and found its force constants by perturbation theory, at 500 eV and Γ. They were interpolated to 4×4×4 wavevectors, with the long-ranged forces of the Born charges. A mode's diffusivity sums its couplings to the others by the heat flux, and we gave that sum's delta function a Gaussian's standard deviation of 1.2 to 1.3 meV, which is four spacings of the lower half of the modes. The modes have Bose–Einstein statistics, and the structure is frozen at every temperature. Anharmonicity, the long free paths of sound waves, any electrons' heat and a film's interfaces are left out.", "known_error": "It usually reads low, and it failed its check on films. For about 55 bulk oxide glasses at room temperature, it gave a median 0.8 of the measured value, and 0.65 to 1.1 for eight in ten. About a quarter of those were measured as diffusivities, which we multiplied by our own heat capacities. For 19 oxide and nitride films the median was 0.8 too, but that range was 0.5 to 1.6, and it predicted the changes between one laboratory's films no better than assuming none. In–Zn and In–Ga–Zn oxides read 0.45 to 0.75, and no oxide of Hf or Zr could be checked. Other temperatures are nearly unchecked, and the cold values can be much lower still, as Si₃N₄'s was at 100 K.", "numerical_tests": "In tests on three to fourteen oxide cells each, other k-points, a higher cutoff or HSE06 moved the value at 300 K by under 2%. Twice the atoms moved Al₂O₃'s by 2%, and SiO₂'s by −1 ± 8%. VASP's force constants, with our own sum, agreed within 3% in two cells.", "at_300_k_w_per_m_k": 0.443, "its_standard_error_over_the_cells": 0.01, "by_cell_at_300_k_w_per_m_k": {"1": 0.479, "2": 0.427, "3": 0.47, "4": 0.463, "5": 0.422, "6": 0.399}, "thermal_diffusivity_at_300_k_mm2_per_s": 0.235, "by_temperature_w_per_m_k": {"100 K": 0.295, "150 K": 0.353, "200 K": 0.392, "250 K": 0.421, "300 K": 0.443, "400 K": 0.476, "500 K": 0.497, "600 K": 0.512}}, "minimum_thermal_conductivity": {"method": "Cahill and Pohl's formula, for comparison, with the speeds of sound from Voigt's averages of VASP's r²SCAN+rVV10 elastic constants. For those a learned potential proposed how the ions follow a strain.", "known_error": "For about 75 oxides and nitrides, the value at 300 K was a median 1.0 times the measured one, and 0.7 to 1.6 for eight in ten. Such cells' Young's moduli average about a fifth under the measured ones, so the speeds are probably a tenth low.", "longitudinal_and_transverse_speeds_km_per_s": [4.29, 2.25], "at_300_k_w_per_m_k": 0.76, "at_high_temperature_w_per_m_k": 0.83}, "thermodynamics": {"method": "Our harmonic sums over the same r²SCAN+rVV10 modes of our DFT code, at constant volume.", "known_error": "They weren't checked against measurements. They leave out anharmonicity, expansion, the glass transition and the configurational entropy.", "heat_capacity_j_per_g_k": {"100 K": 0.309, "150 K": 0.429, "200 K": 0.524, "250 K": 0.599, "300 K": 0.661, "400 K": 0.755, "500 K": 0.819, "600 K": 0.864}, "vibrational_entropy_at_300_k_j_per_k_and_mole_of_atoms": 19.1, "zero_point_energy_mev_per_atom": 91.7}, "vibrations": {"method": "Our sums over the same harmonic r²SCAN+rVV10 modes and Allen–Feldman diffusivities of our DFT code, with the cells pooled. A participation ratio is 1 where all atoms share a mode's energy equally.", "known_error": "They weren't checked against measurements. In four cells of various glasses, VASP's wavenumbers agreed within about 5 cm⁻¹ (root mean square). So small a cell describes the lowest band poorly, and overstates a localised mode's participation ratio.", "columns": ["per cent of the modes", "their mean diffusivity in mm²/s", "per cent of the conductivity at 300 K", "their mean participation ratio at Γ", "per cent of the infrared intensity at Γ, by the Born charges of every cell"], "by_wavenumber_per_cm": {"0 to 100": [12.2, 0.505, 39.5, 0.31, 0.9], "100 to 200": [18.2, 0.278, 31.4, 0.32, 3.3], "200 to 300": [10.6, 0.147, 9.0, 0.28, 1.9], "300 to 400": [9.9, 0.102, 5.2, 0.28, 2.0], "400 to 500": [9.7, 0.133, 5.7, 0.35, 10.8], "500 to 600": [9.0, 0.143, 5.0, 0.34, 7.3], "600 to 700": [3.9, 0.062, 0.7, 0.19, 3.1], "700 to 800": [5.1, 0.078, 1.0, 0.17, 5.4], "800 to 900": [1.5, 0.127, 0.3, 0.07, 8.2], "900 to 1000": [3.1, 0.169, 0.7, 0.12, 15.3], "1000 to 1100": [5.0, 0.11, 0.6, 0.11, 13.1], "1100 to 1200": [5.2, 0.099, 0.4, 0.13, 10.1], "1200 to 1300": [3.9, 0.074, 0.2, 0.08, 10.6], "1300 to 1400": [2.9, 0.139, 0.2, 0.1, 8.1]}}, "dielectric_response": {"method": "Perturbation theory in r²SCAN+rVV10 by our DFT code, on a shifted 2×2×2 mesh, with the ions' part from the harmonic modes at Γ. One soft mode can dominate that part in a cell, so these are medians over every cell.", "known_error": "These weren't themselves checked against measurements. In 356 oxide cells both constants were a median 2% above those of a method in VASP, whose static constant erred by about 25% against measured oxides. That one was 1.6 to 1.8 times too high for five of nine films with much La or Zr, and only 0.4 to 0.6 of the four highest measured constants, those of Nb₂O₅, SrTa₂O₆, LaLuO₃ and a bismuth borate.", "electronic_dielectric_constant": 2.34, "static_dielectric_constant": 6.57, "mean_born_charges_e": {"Al": 2.93, "Ba": 2.65, "K": 1.22, "Na": 1.13, "O": -1.5, "P": 3.33}}, "run_times": ["r²SCAN+rVV10 relaxation, perturbation theory with a field and Allen–Feldman sums in our DFT code, 6 runs (97 to 103 atoms): 444 to 650 s each on 16 vCPUs (AMD EPYC)."]}